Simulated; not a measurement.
{"stack_from_the_bottom_up": "Ir(111) | 3 atomic planes of Ta-terminated rock-salt TaN(111) | Ir(111)", "subject": "The electrical resistance and the adhesion of a thin crystalline layer between two conductors, as at the floor of a via in a chip's wiring.", "series": ["Conductors on both sides of 3 atomic planes of Ta-terminated rock-salt TaN(111) (what changes is the conductor, and with it the match of the lattices)", "Films of Ta-terminated rock-salt TaN(111) between two crystals of Ir(111) (what changes is the film's thickness)"], "method": {"structure": "Plane-wave PAW r²SCAN in our DFT code, at 0 K, with a smooth cutoff centred on 570 eV and no spin–orbit coupling. The slab has 49 atoms and 25 Å², with vacuum beyond it and a dipole correction. Its crystals share one plane lattice, at which each bulk was relaxed along the normal. Each lead's outer planes keep that bulk's spacing, and the upper ones move as one block. The rest was relaxed with 28 k-points in the plane and 0.2 eV of Gaussian smearing, without spin.", "search": "The learned potentials PET-MAD-XS and PET-MAD proposed forms, in 360 relaxations and short anneals. Those varied each crystal's translation and twin, and the number of each lead's atoms at its face (by whole formula units), which come from or go to its bulk. 2 of 2 independent searches ended within 0.01 J/m² of PET-MAD's lowest. r²SCAN relaxed 4 forms, and the lowest that kept both leads' crystals whole is given. The faces, their terminations and orientation, and the repeat were chosen, and not searched. The interfaces were kept sharp, so mixing and reaction weren't tried. A separate search, which let N move, follows the structure.", "resistance": "Landauer transmission at zero bias between two semi-infinite perfect crystals, from plane-wave PAW DFT in our DFT code, in r²SCAN, PBEsol, LAK (the meta-GGA of Lebeda, Aschebrock and Kümmel) and PBEsol+SOC (with spin–orbit coupling), all on one structure. The junction's potential comes from a slab of 89 atoms, with about 15 Å or more of each crystal, k-points that span 38 Å or more, a Gaussian smearing of 0.1 eV and no search for lower electronic states. Each crystal's potential comes from a bulk run of its own. The plane waves fade out smoothly around 570 eV in r²SCAN, 480 eV in PBEsol, 570 eV in LAK and 480 eV in PBEsol+SOC. The conductance per area, G, is averaged over the electrons' energies at 300 K, with the atoms at rest, and is summed over 202 inequivalent k-points in r²SCAN, on a fixed mesh of 20×20. With G₁ and G₂ the perfect crystals' ballistic conductances, the specific resistance is 1/G − (1/G₁ + 1/G₂)/2, a formula that takes the arriving electrons' directions to be randomised. 1 fΩ m² is 10⁻¹⁵ Ω m².", "adhesion": "The work of adhesion parts two materials. A bare lead is left with a perfect, pure face, for which any atoms come from or go to its bulk, and a film stays on its other side. The stack has the same layers from both ends, so only its upper side was parted. Each half keeps the stack's plane lattice, and was shaken and relaxed by r²SCAN, with no search for reconstructions. The energies are single points with 66 k-points and 0.15 eV of smearing, extrapolated to none, each with a search for lower electronic states, which tries other magnetic orders in r²SCAN only. PBEsol and RPBE use r²SCAN's structures, scaled evenly to their own mean volume of the two leads."}, "checks_and_errors": {"resistance": "This method missed its lab check. On sharp joins of 27 pairs of elemental metals, the main method differed from the resistances measured in cold, mostly sputtered multilayers by a factor of 1.8 on average, with 16 too high, and several off by over threefold. A magnet counted by a quarter of the sum of its two spins' resistances. Without the 4 pairs that mix most in those samples the mean factor was 1.6. Where two pairs' measurements differ by over 75%, it ordered them rightly 83% of the time. Through a layer of h-BN it was many orders of magnitude under the one measurement, whose transferred sheet may not have been in clean contact. We found no usable measurement for a conducting liner, a residue or a compound's join. As a second code, SIESTA with TBtrans repeated 88 of our smaller junctions in PBEsol, on the same structures and by the same formula. Of those, 53 had a liner or residue, and 81 were drawn at random. It gave no result on 2 more. It hadn't finished 2 more. Our DFT code's whole resistance differed from SIESTA's by a median 1.9%, and by at most 17%.", "adhesion": "Works of adhesion missed our lab check, on 12 similar pairs, nearly all with Cu. Clean cells at 0 K differed from the measurements, most of which were made hot, by 99% of their size on average (10 too high).", "our_tests_of_these_stacks": "In 12 stacks, longer leads with refined k-points moved the resistance by under 4%, but by 9% through graphene. In eight, denser k-points moved the work by under 1%. Relaxing 4 Å more of each lead moved the work by up to 3%, and the resistance by up to 4% in six joins and by 5, 9 and 21% through three crystalline films. In 11 such stacks drawn at random, a search of twice the effort from another seed found a form over 0.01 J/m² lower once, by 0.08 J/m². The match matters more: Mo(001) | TiN(001) | Mo(001) had about three times the resistance and twice the adhesion with Mo[100] along TiN[110], atom for atom, as with their cube axes aligned, at 8:9 cells.", "limits": "The film has no vacancies or grain boundaries, and its atoms are at rest, so it lacks a real film's own resistivity, and its resistance needn't rise with its thickness. A real liner is often amorphous, off its formula or oxidised. A small repeat has no widely spaced misfit dislocations, and fixes the crystals' orientation and strain. The given work keeps TaN's Ta face ideal, both in the stack and bare, though the bare face is only a local minimum. "}, "layers_in_r²SCAN": {"lower Ir": {"crystal": "fcc", "surface_cells": 4, "principal_strains_in_the_plane_percent": [-0.3, -0.3], "strain_along_the_normal_percent": 0.2}, "TaN": {"crystal": "rock salt", "surface_cells": 3, "principal_strains_in_the_plane_percent": [0.7, 0.7], "height_from_its_lowest_atom_to_its_highest_A": 2.54, "mean_and_largest_distance_of_an_atom_from_its_crystal's_site_A": [0.08, 0.17], "least_angle_between_its_closest_rows_of_metal_atoms_and_those_of_the_crystal_below_deg": 30}, "upper Ir": {"crystal": "fcc", "surface_cells": 4, "principal_strains_in_the_plane_percent": [-0.3, -0.3], "strain_along_the_normal_percent": 0.2, "least_angle_between_its_closest_rows_of_metal_atoms_and_those_of_the_crystal_below_deg": 30, "orientation": "the lower lead's"}, "atoms_added_to_the_lower_and_the_upper_lead's_perfect_face": [0, 0]}, "resistance": {"by_method": {"r²SCAN": {"specific_resistance_fOhm_m2": 0.921, "conductance_per_fOhm_m2": 0.6883, "perfect_crystal's_ballistic_conductance_per_fOhm_m2": 1.88, "percent_of_channels_reflected": 63.4, "change_in_the_resistance_on_every_other_k_point_percent": -1.0}, "PBEsol": {"specific_resistance_fOhm_m2": 0.897, "conductance_per_fOhm_m2": 0.7027, "perfect_crystal's_ballistic_conductance_per_fOhm_m2": 1.9, "percent_of_channels_reflected": 63.1, "change_in_the_resistance_on_every_other_k_point_percent": 0.1}, "LAK": {"specific_resistance_fOhm_m2": 0.95, "conductance_per_fOhm_m2": 0.671, "perfect_crystal's_ballistic_conductance_per_fOhm_m2": 1.85, "percent_of_channels_reflected": 63.8, "change_in_the_resistance_on_every_other_k_point_percent": -1.2}, "PBEsol+SOC": {"specific_resistance_fOhm_m2": 0.949, "conductance_per_fOhm_m2": 0.6687, "perfect_crystal's_ballistic_conductance_per_fOhm_m2": 1.83, "percent_of_channels_reflected": 63.4, "change_in_the_resistance_on_every_other_k_point_percent": -2.7}}, "range_across_methods_as_percent_of_their_mean": 5.7, "what_it_adds_to_a_via_of_10_by_10_nm_in_r²SCAN_ohm": 9.21}, "adhesion": {"TaN | upper Ir": {"work_of_adhesion_J_m2": {"r²SCAN": 6.24, "PBEsol": 6.3, "RPBE": 5.37}, "work_functions_of_the_parted_faces_in_r²SCAN_eV": {"lower half": 4.99, "upper half": 5.57}}}, "with_copper_for_comparison": {"Cu(111) | 3 atomic planes of Ta-terminated rock-salt TaN(111) | Cu(111)": {"specific_resistance_fOhm_m2": {"r²SCAN": 0.995, "PBEsol": 1.0, "LAK": 0.983}, "work_of_adhesion_J_m2": {"r²SCAN": 4.01, "PBEsol": 4.2, "RPBE": 3.21}, "notes": ["These values are for the TaN's ideal Ta face. The lowest form that we found with N moved out from beneath such a face (1 N at the lower face, where each plane has 9 sites) is 0.08 J/m² higher in r²SCAN (2% of that interface's work)."]}}, "bonds_and_charges_in_r²SCAN": {"lower Ir | TaN": {"spacing_of_the_two_first_layers_A": 2.21, "their_ranges_of_heights_A": [0.09, 0.0], "pairs_of_the_two_materials": {"Ir-N": {"shortest_A": 3.58}, "Ir-Ta": {"shortest_A": 2.47, "within_3.43_A": {"per_nm2": 47.2, "mean_A": 2.91}}}, "atoms_at_the_interface": {"lower Ir": {"Ir": {"atoms": 4, "mean_bader_charge_e": -0.47}}, "TaN": {"Ta": {"atoms": 3, "mean_bader_charge_e": 1.58}}}}, "TaN | upper Ir": {"spacing_of_the_two_first_layers_A": 2.21, "their_ranges_of_heights_A": [0.0, 0.09], "pairs_of_the_two_materials": {"N-Ir": {"shortest_A": 3.58}, "Ta-Ir": {"shortest_A": 2.47, "within_3.43_A": {"per_nm2": 47.2, "mean_A": 2.91}}}, "atoms_at_the_interface": {"TaN": {"Ta": {"atoms": 3, "mean_bader_charge_e": 1.58}}, "upper Ir": {"Ir": {"atoms": 4, "mean_bader_charge_e": -0.47}}}}, "the leads' deeper relaxed planes": {"lower Ir": {"Ir": {"atoms": 8, "mean_bader_charge_e": -0.01}}, "upper Ir": {"Ir": {"atoms": 8, "mean_bader_charge_e": -0.01}}}, "net_bader_charge_e_per_nm2": {"lower Ir": -7.6, "TaN": 15.2, "upper Ir": -7.6}}, "notes": ["These values are for the TaN's ideal Ta face. The lowest form that we found with N moved out from beneath such a face (1 N at the lower face, where each plane has 3 sites) is 1.28 J/m² higher in r²SCAN (20% of that interface's work). So small a repeat can't show whether a smaller share would gain."], "structure": {"about": "The relaxed slab. Its first 8 atoms and its next 8 are perfect crystal, which the lower and the upper lead continue.", "cell_A": [[5.4199, 0.0, 0.0], [-2.71, 4.6938, 0.0], [0.0, 0.0, 38.0]], "atoms_A": [["Ir", 0.0, 3.129, 8.724], ["Ir", 1.355, 0.782, 8.724], ["Ir", 2.71, 3.129, 8.724], ["Ir", 4.065, 0.782, 8.724], ["Ir", -1.355, 3.912, 6.5], ["Ir", 0.0, 1.565, 6.5], ["Ir", 1.355, 3.912, 6.5], ["Ir", 2.71, 1.565, 6.5], ["Ir", 2.696, 1.553, 29.101], ["Ir", 1.341, 3.9, 29.101], ["Ir", -0.014, 1.553, 29.101], ["Ir", -1.369, 3.9, 29.101], ["Ir", 4.051, 0.77, 31.324], ["Ir", 2.696, 3.117, 31.324], ["Ir", 1.341, 0.77, 31.324], ["Ir", -0.014, 3.117, 31.324], ["Ir", 4.1, 0.857, 15.414], ["Ir", 2.628, 3.119, 15.409], ["Ir", 1.405, 0.712, 15.414], ["Ir", 0.001, 3.129, 15.504], ["Ir", 2.712, 1.564, 13.15], ["Ir", 1.335, 3.945, 13.142], ["Ir", 0.041, 1.567, 13.143], ["Ir", -1.371, 3.876, 13.142], ["Ir", 1.362, 2.357, 10.923], ["Ir", 2.7, 0.001, 10.921], ["Ir", -1.348, 2.336, 10.922], ["Ir", 0.001, 0.0, 10.927], ["Ta", 0.879, 4.624, 17.644], ["Ta", -1.746, 3.133, 17.643], ["Ta", 0.851, 1.611, 17.642], ["N", -0.004, 3.127, 19.084], ["N", 2.703, 1.557, 18.741], ["N", 2.704, 4.689, 18.913], ["Ta", 1.82, 0.06, 20.181], ["Ta", 1.847, 3.073, 20.183], ["Ta", 4.444, 1.55, 20.182], ["Ir", -1.401, 3.827, 22.411], ["Ir", 0.071, 1.565, 22.415], ["Ir", 1.294, 3.972, 22.411], ["Ir", 2.698, 1.555, 22.321], ["Ir", -0.013, 3.12, 24.674], ["Ir", 1.363, 0.739, 24.683], ["Ir", 2.658, 3.117, 24.682], ["Ir", 4.07, 0.807, 24.683], ["Ir", 1.335, 2.326, 26.902], ["Ir", -0.002, 4.682, 26.903], ["Ir", 4.046, 2.347, 26.902], ["Ir", 2.696, 4.684, 26.897]]}, "forms_with_N_moved_into_an_interface": {"method": "A separate search moved N from the plane just beneath either Ta face into the interface, and left vacancies. An N counts as moved if it ends beyond the outer Ta plane's mean height. In 225 relaxations, the learned potentials PET-MAD-XS and PET-MAD varied how many moved, their places and the crystals' translation. r²SCAN relaxed their lowest form for 2 counts of moved N. The share between the two faces is the potentials' choice, and an energy covers both. N wasn't taken from deeper planes or dissolved in a neighbour, so a lower form may well exist, and no barrier was calculated. The single points, transmissions and partings are made as for the given form, and the last two only where this one is lower.", "r²SCAN_energy_over_the_lowest_ideal_form_on_the_relaxations'_k_points_J_m2": {"1 N at the lower face and 0 at the upper": 1.28, "0 N at the lower face and 2 at the upper": 2.72}, "the_lowest": {"form": "At lower Ir | TaN, 1 N, for a plane's 3, lies 0.8 Å beyond the mean height of the TaN's outer Ta plane, and 2.1 Å from the nearest atom (Ir) of the other material.", "single_point_energy_over_the_given_form_J_m2": {"r²SCAN": 1.28, "PBEsol": 1.22, "RPBE": 1.14}}}, "run_times": ["r²SCAN relaxation of a bulk crystal, in our DFT code, 2 runs (1 to 2 atoms): 6 to 7 s each on 8 vCPUs (AMD EPYC).", "r²SCAN relaxation of the bulk crystals on their common plane lattice, in our DFT code (2 atoms): 45 s on 8 vCPUs (AMD EPYC).", "search for the stack's forms with the learned potentials PET-MAD-XS and PET-MAD, 2 runs (49 atoms): 281 to 306 s each on 16 vCPUs (Intel Xeon).", "r²SCAN relaxation of the stack, in our DFT code, 4 runs (49 atoms): 424 to 586 s each on 16 vCPUs (AMD EPYC).", "r²SCAN single point, in our DFT code (49 atoms): 54 s on one H200.", "r²SCAN relaxation of one of the parted halves, in our DFT code, 2 runs (20 to 29 atoms): 70 to 85 s each on 16 vCPUs (AMD EPYC, Intel Xeon).", "r²SCAN single point, in our DFT code, 3 runs (20 to 49 atoms): 354 to 827 s each on 16 vCPUs (AMD EPYC).", "PBEsol relaxation of a bulk crystal, in our DFT code (1 atoms): 5 s on 8 vCPUs (AMD EPYC).", "PBEsol single point, in our DFT code, 3 runs (20 to 49 atoms): 134 to 637 s each on 16 vCPUs (AMD EPYC, Intel Xeon).", "RPBE relaxation of a bulk crystal, in our DFT code (1 atoms): 5 s on 8 vCPUs (AMD EPYC).", "RPBE single point, in our DFT code, 3 runs (20 to 49 atoms): 153 to 648 s each on 16 vCPUs (AMD EPYC).", "PBEsol single point, in our DFT code (49 atoms): 23 s on one H200.", "RPBE single point, in our DFT code (49 atoms): 22 s on one H200.", "r²SCAN transmission in our DFT code (89 atoms): 48 s on one H200.", "PBEsol transmission in our DFT code (89 atoms): 36 s on one H200.", "LAK transmission in our DFT code (89 atoms): 48 s on one H200.", "PBEsol+SOC transmission in our DFT code (89 atoms): 138 s on one H200.", "search for forms with N moved into an interface with the learned potentials PET-MAD-XS and PET-MAD (49 atoms): 223 s on 16 vCPUs (Intel Xeon).", "r²SCAN relaxation of the stack, in our DFT code, 2 runs (49 atoms): 26 to 35 s each on one H100."]}